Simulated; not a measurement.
{"defect": "a vacancy of N", "passivant": "2 H", "place": "1.5 Å into the GaN from interface 1, the Ga face, (0001), of GaN under Al₂SiO₅", "stack": "Al₂SiO₅ on GaN(0001)", "series": ["the passivants of one N vacancy (at N122, a vacancy of N) in a stack of Al₂SiO₅ on GaN(0001), by the passivant"], "model": "The clean cell has 275 atoms and is 11.5 × 11.5 Å in the plane. It repeats 13 Å of GaN and 11 Å of amorphous Al₂SiO₅, with no vacuum. The cell is a periodic stack of 13 Å of GaN(0001), at its own r²SCAN lattice in the plane, and 11 Å of amorphous Al₂SiO₅, of about 2.8 g/cm³. The channel's two faces have 14 Ga–O, 7 N–Al, 5 N–Si, 3 N–H and 1 Ga–H bonds. The film has just enough oxygen to close every shell. The learned potentials NEP89 and PET-MAD melted the film and cooled it over about 110 ps, with restraints that kept the faces' chosen bonds, the layers and a small dipole, and kept it from crystallising. It was chosen from several such quenches for a clean gap and a weak field in the channel, in r²SCAN. r²SCAN made and undid 12 defects in it, to let it settle, and relaxed its atoms and its period. A real interface has many local structures, and this is only one model.", "method": "Plane-wave PAW DFT in our DFT code, with waves that fade out about a cutoff of 510 eV and end at 561, the one k-point (¼, ¼, ¼) and 0.01 eV of Gaussian smearing. The meta-GGA r²SCAN and the screened hybrid HSE06 each relaxed all the atoms, at a fixed lattice. The learned potential PET-MAD, which knows no charge, relaxed 86 starts of the bare defect and 64 with the passivant, and proposed their forms. Rough neutral single points, and then the relaxed states' orbitals, suggested which charges could be stable with the Fermi level between about -0.8 and 4.8 eV on HSE06's scale below. No charge past ±4 was tried, nor past ±2 in a cell that differs from the clean one only by an O atom or an added H. This case is an exception, as its search went on to +5. r²SCAN relaxed the likeliest forms, and any that were built by rule, with the charge +3, +2, +1, 0, −1, −2, −3 or −4 when bare and +5, +4, +3, +2, +1, 0, −1, −2, −3 or −4 with the passivant. In each charge that the bare defect or the passivated one held, it also relaxed any new form among the lowest two that another learned potential found from those forms and 32 or more distortions. For the bare and the passivated defect that search had two rounds, whose starts and forms are counted together, repeats included. The second had more and other distortions, and handed up to twice as many forms to r²SCAN. Since the first binding energies suggested that the two cells had settled differently, each was then also started from the other's stable states, with the passivant taken out or put in as ions. In the end, in the model of the images, one Gaussian and its dipole were replaced, unless that gave a lower energy, by three Gaussian charges of either sign, at the defect's centre and 4 Å above and below it, which add up to its own and are fitted to the far atoms' potential. The forms were then ranked again. HSE06 relaxed the lowest of them, and further starts. Each charge's lowest state was then solved again with a free spin and a search for lower electronic states. A charge counts only if it stays at the defect, and its periodic images are removed by this study's own solution of Komsa and Pasquarello's model for layered dielectrics. The single points are only of the charges that HSE06 holds. So small a cell can't show a shallow level. A layer's band edges are calculated apart, in the same functional on a k-mesh, and lined up by the potential at its inner atoms. They are the bulk material's, and lack a thin layer's confinement, though a monolayer's are those of the lone sheet. A crystal's have r²SCAN's shift from spin–orbit coupling, which nothing else has, and a glass's lie in the tails of its bands. No energy has vibrations or temperature.", "known_errors": "Against 10 measured activation energies of H₂'s reaction with dangling bonds and of the H's loss, with zero-point terms, HSE06 was 0.35 eV off on average (16% of their size). That missed our marks, but beat predicting no change between like cases. The others' mean misses were: HISS 0.36 eV (17%), r²SCAN 0.39 eV (18%). At the Si and Ge of a channel, its barriers counted from H₂ in the gas were on average 0.33 eV too low (21%), and its energies to free an H atom 0.48 eV too high (18%). Some of the measured barriers count from H₂ dissolved in the oxide, which could move that first error by 0.1 eV (6%) either way. Those are all in Si, SiGe, SiC or SiO₂, and no other material's, passivant's or step's energy was checked. r²SCAN's anharmonic X–H stretches were on average 2.6% from 12 measured ones, some of them on free surfaces. That failed our check, as it did no better between like cases than predicting no change. Against 10 measured levels of dangling bonds at Si and SiC under SiO₂, HSE06 was 0.58 eV off on average (28% of the gap). That failed our check, as it did no better between like cases than predicting no change. On Si its +1/0 levels were on average 0.31 eV too low (28%), and its 0/−1 levels 0.13 eV too high (12%). On SiC those of a C adatom over a second-layer C, which may not be the measured centre, were 2.01 eV too high (62%). On the hollow site, which was tried afterwards, its +1/0 level was 0.43 eV too low (13%), and its 0/−1 level 0.92 eV too high (28%). Against 46 measured levels of main-group defects in bulk crystals, placed in the middle of such stacks' channels, HSE06 gave a value for 43, and was 0.13 eV off on average (7% of the gap). That missed our marks, but beat predicting no change between like cases. Against 24 measured levels of transition metals placed likewise, HSE06 was 0.18 eV off on average (13% of the gap). That passed our check. Against 9 measured levels in insulators, which are less surely assigned, HSE06 gave a value for 7, and was 0.54 eV off on average (8% of the insulator's calculated gap), mostly too low. That missed our marks, but beat predicting no change between like cases. Against 36 measured valence offsets at insulators, HSE06 was 0.73 eV off on average (36% of their size), mostly too low. That missed our marks, but beat predicting no change between like cases. HSE06's isotropic hyperfine couplings were a median of 22% from 9 measured ones. That missed our marks, but beat predicting no change between like cases. A 4×4 k-mesh moved r²SCAN's formation energies of seven defects by up to 0.03 eV (about 1%) in a stack on Si that is 12 Å wide, and a Si vacancy's by 0.18 eV (about 5%) in one of 11 Å. The search for forms had one round unless the method says two, and it can miss a lower one, above all in a glass. After one round, a harder search put some charge over 0.1 eV lower in r²SCAN in 18 of 70 random defects, by 0.55 eV on average (19% of those formation energies) and up to 1.3. After two, a third round did so in 8 of 50 others, by 0.47 eV on average (23% of those formation energies) and up to 1.0. A state with fewer than two unpaired electrons had our DFT code's light search for lower electronic states, and its standard one lowered none of 180 such states. In 139 defects, VASP's r²SCAN levels on the same structures differed by 0.02 eV on average (0.8% of the first layer's HSE06 gap). In 73 cases drawn at random, a wider search from another seed found a passivated form over 0.1 eV lower in r²SCAN for 21, by up to 3.44 eV (74% of its binding energy). In 69 cases, VASP's r²SCAN binding energy on the same structures differed by 0.03 eV on average (0.5%).", "notes": ["In HSE06's charge +5 the passivant has left the vacancy's neighbours, and bonds only to O162 and N129. The stack's own O152 lies within 1.2 Å of the vacant site, so that charge's energies and levels aren't those of an open vacancy.", "In HSE06's charge +4 the passivant has left the vacancy's neighbours, and bonds only to O162 and N129. The stack's own O152 lies within 1.2 Å of the vacant site, so that charge's energies and levels aren't those of an open vacancy.", "The lone interstitial: In HSE06's charge +1 it brings the new bonds Ga55–H276 and N70–H276. In HSE06's charge −1 it brings the new bonds Ga46–H276, Ga55–H276 and Ga60–H276.", "Bare: In HSE06's charge +3, +2 and +1 a neighbouring O has moved into the vacant site and left its own, which makes another defect. So a level between such a charge and another joins two different defects.", "Bare: In HSE06 these atoms have left their sites in the clean stack, by up to 2.6 Å: in charge +3, O217; in charge +2, O158 and O217. The energies and levels of such a charge include that rearrangement.", "Bare: In HSE06's charge +2 the stack has rebonded well beyond the defect, and an atom over 5 Å away has moved by over 1 Å. Its energy and levels include that rearrangement.", "Bare: At a level outside the gap of GaN, one of the two charges would in time give its carrier to those bands. It stays at the defect here, since this thin cell's gap is wider or its own atoms hold it.", "With the passivant: In HSE06's charge +5, +4 and +3 a neighbouring O has moved into the vacant site and left its own, which makes another defect. So a level between such a charge and another joins two different defects.", "With the passivant: In HSE06 these atoms have left their sites in the clean stack, by up to 2.7 Å: in charge +5, O217; in charge +4 and +3, O158 and O217. The energies and levels of such a charge include that rearrangement.", "With the passivant: In charge −1 the atoms ended in different forms in HSE06 and r²SCAN, so part of their difference is one of structure.", "With the passivant: In charge +2 it lies 0.4 Å into the GaN from interface 1, the Ga face, (0001), of GaN under Al₂SiO₅.", "With the passivant: In charge +1 it lies 0.2 Å into the GaN from interface 1, the Ga face, (0001), of GaN under Al₂SiO₅.", "With the passivant: In charge 0 it lies 0.2 Å into the GaN from interface 1, the Ga face, (0001), of GaN under Al₂SiO₅.", "With the passivant: In charge −1 it lies 0.0 Å into the GaN from interface 1, the Ga face, (0001), of GaN under Al₂SiO₅.", "Bare: In a separate study, in a cell of twice the area, charge −2 didn't stay at the defect or gave no result, so it may be bound only by the small cell."], "conventions": "Edges, levels and orbitals count from each functional's own valence edge of GaN, where that layer comes nearest to the bare defect, though a lone interstitial inside that layer counts from the edge at its own place. A built-in field makes that edge vary with depth, which moves any energy that changes the charge. A binding energy is what it takes to remove the passivant, and a reaction energy is negative where passivation gives energy off. An energy at an edge or at mid-gap has the Fermi level there in GaN, and each defect in its lowest held charge. Atoms keep their numbers in the clean stack, added ones follow those, and z runs across the layers. Each near atom is at its periodic image nearest the defect, so a bond may cross the cell's edge. An IAO charge is an atom's charge in our DFT code's intrinsic atomic orbitals.", "band_edges_eV": {"HSE06": {"GaN": {"valence": 0.0, "conduction": 3.21}, "amorphous Al₂SiO₅": {"valence": -0.78, "conduction": 4.93}}, "HISS": {"GaN": {"valence": 0.0, "conduction": 4.06}, "amorphous Al₂SiO₅": {"valence": -1.03, "conduction": 5.73}}, "TASK": {"GaN": {"valence": 0.0, "conduction": 3.11}, "amorphous Al₂SiO₅": {"valence": -0.62, "conduction": 5.9}}, "r²SCAN": {"GaN": {"valence": 0.0, "conduction": 2.36}, "amorphous Al₂SiO₅": {"valence": -0.51, "conduction": 4.11}}, "G₀W₀ from HSE06, in the bulk crystal, on HSE06's scale, with no like correction to the defect's levels": {"known_error": "G₀W₀'s edges aren't shown to be better than the hybrids'. It has no vertex terms or vibrations, its gap of Si is 1.41 eV, or 26% over the 1.12 measured at room temperature, and a start from r²SCAN made seven crystals' gaps 6 to 15% narrower.", "GaN": {"valence": -0.8, "conduction": 3.11}}}, "binding_energy_eV": {"against 2 free H atoms": {"with both in charge +3": {"HSE06": 3.49, "HISS": 3.53, "r²SCAN": 3.54}, "with both in charge +2": {"HSE06": 3.75, "HISS": 3.76, "r²SCAN": 3.91}, "with both in charge +1": {"HSE06": 4.46, "HISS": 4.54, "r²SCAN": 4.63}, "with both in charge 0": {"HSE06": 4.7, "HISS": 4.76, "r²SCAN": 4.81}, "with both in charge −1": {"HSE06": 4.41, "HISS": 4.53, "r²SCAN": 4.29}, "at the valence edge": {"HSE06": 5.87, "HISS": 6.69, "r²SCAN": 4.8}, "at mid-gap": {"HSE06": 3.49, "HISS": 3.53, "r²SCAN": 3.95}, "at the conduction edge": {"HSE06": 4.41, "HISS": 4.53, "r²SCAN": 4.63}}, "against 2 separate atoms of interstitial H, as found at one place 5.1 Å into the GaN": {"at mid-gap, where HSE06 gives that the charge +1": {"HSE06": 0.89}, "at the conduction edge, where HSE06 gives that the charge −1": {"HSE06": 3.26, "r²SCAN": 3.79}}}, "reaction_energy_at_mid-gap_eV": {"exchanging atoms with H₂ molecules": {"HSE06": 1.04, "HISS": 1.0}}, "effect on the gap of GaN": {"bare, it has a deep level in the gap; with the passivant, it has a deep level in the gap, but in charge +5 the passivant has left the vacancy": ["HSE06", "HISS", "TASK", "r²SCAN"]}, "lowest_held_charges_as_the_Fermi_level_rises_through_that_gap": {"bare": {"HSE06": ["+3", "+1", "−1"], "HISS": ["+3", "+1", "−1"], "TASK": ["+3", "+1", "−1"], "r²SCAN": ["+3", "+1"]}, "passivated": {"HSE06": ["+5", "+3", "+1", "−1"], "HISS": ["+5", "+3", "+1", "−1"], "TASK": ["+5", "+3", "+1", "−1"], "r²SCAN": ["+5", "+3", "+1"]}}, "charge_transition_levels_eV": {"bare": {"+3/+2, which are never the lowest together in HSE06": {"HSE06": 2.47, "HISS": 2.93, "TASK": 1.97, "r²SCAN": 1.81}, "+3/+1": {"HSE06": 2.12, "HISS": 2.6, "TASK": 1.85, "r²SCAN": 1.52}, "+2/+1, which are never the lowest together in HSE06": {"HSE06": 1.77, "HISS": 2.27, "TASK": 1.73, "r²SCAN": 1.24}, "+1/0, which are never the lowest together in HSE06": {"HSE06": 3.39, "HISS": 3.92, "TASK": 2.81, "r²SCAN": 2.69}, "+1/−1": {"HSE06": 3.07, "HISS": 3.59, "TASK": 2.55, "r²SCAN": 2.44}, "0/−1, which are never the lowest together in HSE06": {"HSE06": 2.76, "HISS": 3.26, "TASK": 2.28, "r²SCAN": 2.19}, "−1/−2": {"HSE06": 4.36, "HISS": 5.05, "TASK": 4.16}, "−2/−3": {"HSE06": 4.41, "HISS": 4.82, "TASK": 3.96}}, "passivated": {"+5/+4, which are never the lowest together in HSE06": {"HSE06": 1.69, "HISS": 2.11, "TASK": 1.22, "r²SCAN": 1.07}, "+5/+3": {"HSE06": 1.19, "HISS": 1.58, "TASK": 0.87, "r²SCAN": 0.63}, "+4/+3, which are never the lowest together in HSE06": {"HSE06": 0.7, "HISS": 1.05, "TASK": 0.52, "r²SCAN": 0.19}, "+3/+2, which are never the lowest together in HSE06": {"HSE06": 2.21, "HISS": 2.69, "TASK": 1.5, "r²SCAN": 1.43}, "+3/+1": {"HSE06": 1.63, "HISS": 2.09, "TASK": 1.01, "r²SCAN": 0.98}, "+2/+1, which are never the lowest together in HSE06": {"HSE06": 1.06, "HISS": 1.5, "TASK": 0.52, "r²SCAN": 0.52}, "+1/0, which are never the lowest together in HSE06": {"HSE06": 3.15, "HISS": 3.7, "TASK": 2.82, "r²SCAN": 2.51}, "+1/−1": {"HSE06": 3.1, "HISS": 3.59, "TASK": 2.71, "r²SCAN": 2.61}, "0/−1, which are never the lowest together in HSE06": {"HSE06": 3.05, "HISS": 3.49, "TASK": 2.61, "r²SCAN": 2.7}}}, "agreement_of_the_functionals": {"spread_of_the_binding_energy_at_mid-gap": "0.46 eV, or 13% of HSE06's binding energy", "all_give_the_reaction_with_the_elements_one_sign": true}, "bare_at_mid-gap_in_HSE06": [{"charge": "+3", "net_spin_moment_mu_B": 0, "atoms": [{"atom": "Ga140", "bonds_angstrom": {"N126": 1.872, "O155": 1.89, "N127": 1.904, "O152": 1.98}, "bond_angles_degrees": [100.4, 106.8, 109.3, 110.7, 112.8, 116.0], "iao_charge": 0.98, "iao_charge_in_the_clean_stack": 0.93}, {"atom": "Ga137", "bonds_angstrom": {"O217": 1.875, "N123": 1.884, "N121": 1.888, "O152": 1.976}, "bond_angles_degrees": [99.6, 103.9, 107.6, 111.2, 112.3, 119.8], "iao_charge": 0.98, "iao_charge_in_the_clean_stack": 0.92}, {"atom": "Ga107", "bonds_angstrom": {"N98": 1.897, "N95": 1.904, "N92": 1.91, "O152": 2.09}, "bond_angles_degrees": [103.9, 104.5, 105.0, 113.5, 113.9, 114.6], "iao_charge": 0.9, "iao_charge_in_the_clean_stack": 0.85}, {"atom": "Ga143", "bonds_angstrom": {"O158": 1.852, "N129": 1.919, "N125": 1.936, "O152": 2.077}, "bond_angles_degrees": [94.5, 104.9, 105.8, 111.0, 115.4, 121.8], "iao_charge": 1.02, "iao_charge_in_the_clean_stack": 0.95}, {"atom": "O152", "bonds_angstrom": {"Ga137": 1.976, "Ga140": 1.98, "Ga143": 2.077, "Ga107": 2.09}, "bond_angles_degrees": [103.5, 105.5, 109.7, 110.4, 112.6, 115.0], "iao_charge": -0.7, "iao_charge_in_the_clean_stack": -0.84}, {"atom": "Al189", "bonds_angstrom": {"O155": 1.759, "O217": 1.767, "O267": 1.796, "O156": 1.883}, "bond_angles_degrees": [82.1, 95.1, 99.1, 112.6, 115.9, 130.7], "iao_charge": 1.39, "iao_charge_in_the_clean_stack": 1.34}, {"atom": "Al195", "bonds_angstrom": {"O163": 1.794, "O151": 1.797, "O182": 1.824, "O217": 1.825}, "bond_angles_degrees": [89.7, 98.2, 99.4, 102.2, 128.7, 145.0], "iao_charge": 1.39, "iao_charge_in_the_clean_stack": 1.35}, {"atom": "O154", "bonds_angstrom": {"Si238": 1.575, "Ga139": 1.823}, "bond_angles_degrees": [144.5], "iao_charge": -0.86, "iao_charge_in_the_clean_stack": -0.85}], "distances_across_the_defect_angstrom": {"Ga137–Ga107": 3.19, "Ga140–Ga107": 3.24, "Ga137–Ga143": 3.31, "Ga140–Ga143": 3.33, "Ga140–Ga137": 3.34, "Ga107–Ga143": 3.47}, "new_bonds_angstrom": {"Ga107–O152": 2.09, "Ga137–O217": 1.88, "Ga140–O152": 1.98, "Ga143–O152": 2.08, "Al176–O226": 2.03, "O182–Si258": 1.73, "Al195–O217": 1.82, "O198–Al246": 2.06, "O219–Al232": 1.94, "O266–Al271": 1.99}, "broken_bonds_angstrom": {"O152–Al189": 3.29, "O152–Al195": 4.3, "O154–Al235": 2.61, "Al178–O219": 2.97, "O183–Al234": 2.62, "Al184–O251": 2.62, "O217–Si258": 3.21, "O240–Al271": 3.33}, "largest_move_of_a_host_atom_angstrom": {"within 5 Å": 3.0, "beyond": 1.0}, "included_correction_for_periodic_images_eV": 1.25}], "passivated_in_HSE06": [{"charge": "+5", "net_spin_moment_mu_B": 0, "atoms": [{"atom": "H276", "bonds_angstrom": {"O162": 0.988}, "iao_charge": 0.4}, {"atom": "H277", "bonds_angstrom": {"N129": 1.019}, "iao_charge": 0.26}, {"atom": "Ga140", "bonds_angstrom": {"N127": 1.876, "N126": 1.884, "O155": 1.914, "O152": 1.975}, "bond_angles_degrees": [103.7, 105.2, 106.0, 110.8, 111.6, 118.2], "iao_charge": 0.96, "iao_charge_in_the_clean_stack": 0.93}, {"atom": "Ga137", "bonds_angstrom": {"O217": 1.86, "N123": 1.875, "N121": 1.886, "O152": 2.019}, "bond_angles_degrees": [97.9, 102.8, 110.2, 110.8, 111.2, 121.2], "iao_charge": 0.98, "iao_charge_in_the_clean_stack": 0.92}, {"atom": "Ga107", "bonds_angstrom": {"N92": 1.897, "N98": 1.897, "N95": 1.897, "O152": 2.173}, "bond_angles_degrees": [103.4, 104.7, 104.9, 113.3, 114.4, 114.6], "iao_charge": 0.91, "iao_charge_in_the_clean_stack": 0.85}, {"atom": "Ga143", "bonds_angstrom": {"O158": 1.924, "N125": 1.929, "N129": 1.946, "O152": 2.025}, "bond_angles_degrees": [94.0, 105.6, 106.0, 107.3, 112.6, 128.1], "iao_charge": 1.04, "iao_charge_in_the_clean_stack": 0.95}, {"atom": "Ga114", "bonds_angstrom": {"N97": 1.861, "N102": 1.866, "N98": 1.884}, "bond_angles_degrees": [119.4, 119.7, 121.0], "iao_charge": 0.87, "iao_charge_in_the_clean_stack": 0.85}, {"atom": "N129", "bonds_angstrom": {"H277": 1.019, "Ga143": 1.946, "Ga147": 1.953, "Ga142": 2.02}, "bond_angles_degrees": [94.9, 96.0, 105.3, 114.9, 118.6, 119.8], "iao_charge": -0.79, "iao_charge_in_the_clean_stack": -0.86}], "distances_across_the_defect_angstrom": {"Ga140–Ga107": 3.22, "Ga137–Ga143": 3.24, "Ga137–Ga107": 3.26, "Ga140–Ga143": 3.34, "Ga140–Ga137": 3.39, "Ga107–Ga143": 3.59}, "new_bonds_angstrom": {"Ga107–O152": 2.17, "N129–H277": 1.02, "Ga137–O217": 1.86, "Ga140–O152": 1.98, "Ga143–O152": 2.03, "O158–Al189": 2.08, "O162–H276": 0.99, "Al174–O251": 2.27, "Al176–O226": 2.05, "O182–Si258": 1.7, "Al195–O217": 1.81, "O198–Al246": 2.15, "O219–Al232": 1.94, "O266–Al271": 1.96}, "broken_bonds_angstrom": {"Ga114–N129": 3.17, "O152–Al189": 3.11, "O152–Al195": 4.32, "O154–Al235": 2.75, "Al178–O219": 2.95, "O183–Al234": 2.65, "Al184–O251": 2.64, "O217–Si258": 3.24, "O240–Al271": 3.27}, "largest_move_of_a_host_atom_angstrom": {"within 5 Å": 2.92, "beyond": 0.92}, "included_correction_for_periodic_images_eV": 3.35}, {"charge": "+4", "net_spin_moment_mu_B": 1, "atoms": [{"atom": "H276", "bonds_angstrom": {"O162": 1.003}, "iao_charge": 0.4}, {"atom": "H277", "bonds_angstrom": {"N129": 1.017}, "iao_charge": 0.25}, {"atom": "Ga140", "bonds_angstrom": {"O155": 1.867, "N127": 1.891, "N126": 1.894, "O152": 1.952}, "bond_angles_degrees": [98.8, 109.0, 109.1, 110.3, 111.9, 117.5], "iao_charge": 0.98, "iao_charge_in_the_clean_stack": 0.93}, {"atom": "Ga137", "bonds_angstrom": {"O217": 1.859, "N123": 1.889, "N121": 1.905, "O152": 1.964}, "bond_angles_degrees": [101.8, 104.4, 107.1, 111.9, 112.8, 117.8], "iao_charge": 0.97, "iao_charge_in_the_clean_stack": 0.92}, {"atom": "Ga107", "bonds_angstrom": {"N95": 1.909, "N92": 1.909, "N98": 1.919, "O152": 2.007}, "bond_angles_degrees": [104.6, 104.8, 108.4, 111.2, 113.5, 113.7], "iao_charge": 0.91, "iao_charge_in_the_clean_stack": 0.85}, {"atom": "Ga143", "bonds_angstrom": {"N125": 1.952, "N129": 1.996, "O152": 2.278}, "bond_angles_degrees": [100.4, 105.3, 107.4], "iao_charge": 0.7, "iao_charge_in_the_clean_stack": 0.95}, {"atom": "Ga114", "bonds_angstrom": {"N97": 1.864, "N102": 1.867, "N98": 1.882}, "bond_angles_degrees": [119.6, 119.6, 120.8], "iao_charge": 0.87, "iao_charge_in_the_clean_stack": 0.85}, {"atom": "N129", "bonds_angstrom": {"H277": 1.017, "Ga147": 1.942, "Ga142": 1.991, "Ga143": 1.996}, "bond_angles_degrees": [94.1, 98.8, 108.0, 115.9, 116.4, 118.2], "iao_charge": -0.78, "iao_charge_in_the_clean_stack": -0.86}], "distances_across_the_defect_angstrom": {"Ga137–Ga107": 3.21, "Ga140–Ga107": 3.21, "Ga137–Ga143": 3.22, "Ga140–Ga137": 3.31, "Ga140–Ga143": 3.5, "Ga107–Ga143": 3.62}, "new_bonds_angstrom": {"Ga107–O152": 2.01, "N129–H277": 1.02, "Ga137–O217": 1.86, "Ga140–O152": 1.95, "Ga143–O152": 2.28, "O158–Al189": 1.8, "O162–H276": 1.0, "Al176–O226": 2.1, "O182–Si258": 1.72, "Al195–O217": 1.8, "O219–Al232": 1.95, "O266–Al271": 1.98}, "broken_bonds_angstrom": {"Ga114–N129": 3.08, "Ga143–O158": 2.78, "O152–Al189": 3.36, "O152–Al195": 4.38, "Al178–O219": 3.04, "O183–Al234": 2.67, "Al184–O251": 2.59, "O217–Si258": 3.21, "O240–Al271": 3.14}, "largest_move_of_a_host_atom_angstrom": {"within 5 Å": 3.03, "beyond": 0.76}, "hirshfeld_spins": {"Ga143": 0.45, "N125": 0.11, "N129": 0.07}, "hyperfine_couplings_MHz": [{"atom": "Ga143", "isotope": "Ga-69", "isotropic": 4955.0, "principal_values": [4873.9, 4884.1, 5106.9]}, {"atom": "O152", "isotope": "O-17", "isotropic": -90.1, "principal_values": [-106.5, -82.1, -81.9]}, {"atom": "O158", "isotope": "O-17", "isotropic": -50.9, "principal_values": [-69.1, -41.8, -41.8]}, {"atom": "N125", "isotope": "N-14", "isotropic": 51.8, "principal_values": [45.8, 46.1, 63.6]}], "localised_orbitals": [{"eV": 0.4, "spin": "up", "filling": 1.0, "share_on_the_near_atoms": 0.72, "largest_shares": {"Ga143": 0.42, "N125": 0.11, "O158": 0.08, "N129": 0.07}}, {"eV": 2.17, "spin": "down", "filling": 0.0, "share_on_the_near_atoms": 0.61, "largest_shares": {"Ga143": 0.31, "N125": 0.09, "O152": 0.06, "N129": 0.05}}], "included_correction_for_periodic_images_eV": 2.12}, {"charge": "+3", "net_spin_moment_mu_B": 0, "atoms": [{"atom": "H276", "bonds_angstrom": {"O162": 0.988}, "iao_charge": 0.41}, {"atom": "H277", "bonds_angstrom": {"N129": 1.016, "Ga143": 1.935}, "bond_angles_degrees": [154.6], "iao_charge": 0.24}, {"atom": "Ga140", "bonds_angstrom": {"O155": 1.876, "N127": 1.895, "O152": 1.897, "N126": 1.897}, "bond_angles_degrees": [98.2, 105.8, 110.4, 112.8, 113.1, 115.7], "iao_charge": 0.98, "iao_charge_in_the_clean_stack": 0.93}, {"atom": "Ga137", "bonds_angstrom": {"O217": 1.875, "N123": 1.889, "O152": 1.907, "N121": 1.91}, "bond_angles_degrees": [102.8, 103.2, 104.1, 113.2, 115.0, 117.9], "iao_charge": 0.97, "iao_charge_in_the_clean_stack": 0.92}, {"atom": "Ga107", "bonds_angstrom": {"N98": 1.92, "N95": 1.92, "N92": 1.921, "O152": 1.95}, "bond_angles_degrees": [102.4, 103.6, 111.4, 112.7, 112.9, 113.0], "iao_charge": 0.91, "iao_charge_in_the_clean_stack": 0.85}, {"atom": "Ga143", "bonds_angstrom": {"H277": 1.935, "N125": 2.008}, "bond_angles_degrees": [91.2], "iao_charge": 0.44, "iao_charge_in_the_clean_stack": 0.95}, {"atom": "N129", "bonds_angstrom": {"H277": 1.016, "Ga147": 1.908, "Ga142": 1.968, "Ga114": 1.981}, "bond_angles_degrees": [100.0, 100.6, 108.0, 111.2, 115.6, 118.4], "iao_charge": -0.81, "iao_charge_in_the_clean_stack": -0.86}, {"atom": "O158", "bonds_angstrom": {"Si258": 1.596, "Al189": 1.767}, "bond_angles_degrees": [129.2], "iao_charge": -0.91, "iao_charge_in_the_clean_stack": -0.85}], "distances_across_the_defect_angstrom": {"Ga140–Ga107": 3.18, "Ga137–Ga107": 3.19, "Ga137–Ga143": 3.24, "Ga140–Ga137": 3.28, "Ga140–Ga143": 3.72, "Ga107–Ga143": 3.96}, "new_bonds_angstrom": {"Ga107–O152": 1.95, "N129–H277": 1.02, "Ga137–O217": 1.87, "Ga140–O152": 1.9, "Ga143–H277": 1.94, "O158–Al189": 1.77, "O162–H276": 0.99, "Al176–O226": 2.08, "O182–Si258": 1.73, "Al195–O217": 1.81, "O219–Al232": 1.95, "O266–Al271": 1.98}, "broken_bonds_angstrom": {"N129–Ga143": 2.89, "Ga143–O158": 2.8, "O152–Al189": 3.4, "O152–Al195": 4.44, "Al178–O219": 3.05, "O183–Al234": 2.67, "Al184–O251": 2.62, "O217–Si258": 3.21, "O240–Al271": 3.17}, "largest_move_of_a_host_atom_angstrom": {"within 5 Å": 3.05, "beyond": 0.72}, "localised_orbitals": [{"eV": 0.09, "spin": "both", "filling": 1.0, "share_on_the_near_atoms": 0.84, "largest_shares": {"Ga143": 0.37, "N125": 0.2, "O158": 0.06, "H277": 0.06}}, {"eV": 3.58, "spin": "both", "filling": 0.0, "share_on_the_near_atoms": 0.55, "largest_shares": {"Ga143": 0.23, "H277": 0.07, "O217": 0.05, "N125": 0.05}}, {"eV": 4.36, "spin": "both", "filling": 0.0, "share_on_the_near_atoms": 0.44, "largest_shares": {"Ga143": 0.11, "O152": 0.07, "Ga140": 0.04, "H277": 0.03}}], "included_correction_for_periodic_images_eV": 1.18, "near_atoms_angstrom": {"Ga143": [-1.45, -0.71, 0.06], "H276": [1.09, -0.45, 1.38], "H277": [-0.11, -1.5, -1.08], "O152": [-0.46, 1.28, -1.43], "Ga140": [1.31, 1.63, -0.83], "O158": [-0.28, 0.49, 2.31], "O162": [1.91, -0.98, 1.19], "O155": [1.4, 1.93, 1.03], "N129": [0.54, -2.22, -1.37], "Ga147": [2.19, -1.49, -0.74], "Al189": [-0.19, 2.19, 1.84], "N126": [2.54, 0.29, -1.35], "O217": [-1.86, 2.12, 1.04], "Ga137": [-1.89, 2.38, -0.82], "N125": [-2.91, -1.26, -1.2], "Si258": [-1.42, -0.27, 3.13], "Ga107": [-0.51, 1.05, -3.36], "Ga114": [0.39, -2.07, -3.33], "Ga142": [-0.07, -3.93, -0.6], "Si272": [2.65, -1.33, 2.68], "N98": [-0.96, -0.76, -3.84], "N127": [1.71, 3.39, -1.4], "N121": [-3.64, 1.76, -1.3], "O214": [2.26, -0.26, 3.75], "O157": [-0.17, -4.22, 1.2], "N95": [1.25, 1.55, -3.93], "O240": [-0.68, -1.02, 4.31], "N123": [-1.4, 4.12, -1.34], "O244": [2.19, -2.81, 3.0], "N92": [-1.86, 2.31, -3.9]}}, {"charge": "+2", "net_spin_moment_mu_B": 1, "atoms": [{"atom": "H276", "bonds_angstrom": {"Ga143": 1.688, "Ga140": 1.883}, "bond_angles_degrees": [147.2], "iao_charge": -0.15}, {"atom": "H277", "bonds_angstrom": {"O158": 1.08, "O162": 1.317}, "bond_angles_degrees": [176.2], "iao_charge": 0.38}, {"atom": "Ga140", "bonds_angstrom": {"O155": 1.856, "H276": 1.883, "N126": 1.89, "N127": 1.918}, "bond_angles_degrees": [91.3, 99.8, 101.5, 113.1, 119.0, 131.6], "iao_charge": 0.87, "iao_charge_in_the_clean_stack": 0.93}, {"atom": "Ga137", "bonds_angstrom": {"O152": 1.857, "N123": 1.889, "N121": 1.9}, "bond_angles_degrees": [102.9, 112.6, 118.9], "iao_charge": 0.79, "iao_charge_in_the_clean_stack": 0.92}, {"atom": "Ga107", "bonds_angstrom": {"N92": 1.905, "N95": 1.912, "N98": 1.917}, "bond_angles_degrees": [111.3, 114.8, 115.5], "iao_charge": 0.72, "iao_charge_in_the_clean_stack": 0.85}, {"atom": "Ga143", "bonds_angstrom": {"H276": 1.688, "N129": 1.9, "N125": 1.935, "O158": 1.962}, "bond_angles_degrees": [94.6, 95.7, 103.5, 114.7, 115.4, 128.6], "iao_charge": 0.86, "iao_charge_in_the_clean_stack": 0.95}], "distances_across_the_defect_angstrom": {"Ga137–Ga107": 3.18, "Ga140–Ga107": 3.36, "Ga140–Ga137": 3.38, "Ga140–Ga143": 3.43, "Ga137–Ga143": 3.6, "Ga107–Ga143": 3.69}, "new_bonds_angstrom": {"Ga140–H276": 1.88, "Ga143–H276": 1.69, "O158–H277": 1.08, "O162–H277": 1.32}, "largest_move_of_a_host_atom_angstrom": {"within 5 Å": 0.49, "beyond": 0.12}, "hirshfeld_spins": {"Ga137": 0.21, "Ga107": 0.2, "N92": 0.07, "Ga143": 0.07}, "hyperfine_couplings_MHz": [{"atom": "Ga137", "isotope": "Ga-69", "isotropic": 683.1, "principal_values": [628.9, 630.8, 789.6]}, {"atom": "Ga107", "isotope": "Ga-69", "isotropic": 350.2, "principal_values": [298.1, 299.3, 453.3]}, {"atom": "Ga143", "isotope": "Ga-69", "isotropic": 373.1, "principal_values": [353.3, 354.8, 411.2]}, {"atom": "H276", "isotope": "H-1", "isotropic": 95.6, "principal_values": [87.8, 89.9, 109.0]}], "localised_orbitals": [{"eV": 0.63, "spin": "up", "filling": 1.0, "share_on_the_near_atoms": 0.63, "largest_shares": {"Ga137": 0.18, "Ga107": 0.17, "H276": 0.14, "N92": 0.08}}, {"eV": 2.11, "spin": "down", "filling": 0.0, "share_on_the_near_atoms": 0.66, "largest_shares": {"Ga107": 0.17, "Ga137": 0.16, "H276": 0.14, "N92": 0.06}}, {"eV": 2.91, "spin": "up", "filling": 0.0, "share_on_the_near_atoms": 0.67, "largest_shares": {"Ga140": 0.16, "H276": 0.14, "Ga143": 0.09, "N125": 0.06}}, {"eV": 3.11, "spin": "down", "filling": 0.0, "share_on_the_near_atoms": 0.61, "largest_shares": {"Ga140": 0.12, "H276": 0.12, "Ga143": 0.08, "N125": 0.06}}], "included_correction_for_periodic_images_eV": 0.52}, {"charge": "+1", "net_spin_moment_mu_B": 0, "atoms": [{"atom": "H276", "bonds_angstrom": {"Ga143": 1.53}, "iao_charge": -0.14}, {"atom": "H277", "bonds_angstrom": {"O158": 1.018}, "iao_charge": 0.38}, {"atom": "Ga140", "bonds_angstrom": {"O155": 1.905, "N127": 1.932, "N126": 1.939}, "bond_angles_degrees": [97.3, 108.1, 110.6], "iao_charge": 0.74, "iao_charge_in_the_clean_stack": 0.93}, {"atom": "Ga137", "bonds_angstrom": {"O152": 1.881, "N123": 1.923, "N121": 1.943}, "bond_angles_degrees": [99.1, 107.8, 113.2], "iao_charge": 0.74, "iao_charge_in_the_clean_stack": 0.92}, {"atom": "Ga107", "bonds_angstrom": {"N95": 1.946, "N92": 1.946, "N98": 1.963}, "bond_angles_degrees": [108.0, 108.0, 110.0], "iao_charge": 0.62, "iao_charge_in_the_clean_stack": 0.85}, {"atom": "Ga143", "bonds_angstrom": {"H276": 1.53, "N129": 1.911, "N125": 1.951, "O158": 2.143}, "bond_angles_degrees": [84.3, 91.7, 113.0, 114.0, 120.5, 130.5], "iao_charge": 0.77, "iao_charge_in_the_clean_stack": 0.95}], "distances_across_the_defect_angstrom": {"Ga137–Ga107": 2.92, "Ga140–Ga107": 2.92, "Ga140–Ga137": 3.01, "Ga140–Ga143": 3.47, "Ga137–Ga143": 3.5, "Ga107–Ga143": 3.64}, "new_bonds_angstrom": {"Ga143–H276": 1.53, "O158–H277": 1.02}, "largest_move_of_a_host_atom_angstrom": {"within 5 Å": 0.83, "beyond": 0.12}, "localised_orbitals": [{"eV": 0.18, "spin": "both", "filling": 1.0, "share_on_the_near_atoms": 0.59, "largest_shares": {"Ga107": 0.14, "Ga140": 0.12, "Ga137": 0.12, "H276": 0.1}}, {"eV": 3.59, "spin": "both", "filling": 0.0, "share_on_the_near_atoms": 0.46, "largest_shares": {"Ga140": 0.14, "Ga107": 0.07, "Ga137": 0.07, "H276": 0.05}}, {"eV": 3.83, "spin": "both", "filling": 0.0, "share_on_the_near_atoms": 0.52, "largest_shares": {"Ga137": 0.17, "Ga107": 0.1, "Ga140": 0.08, "H276": 0.04}}], "included_correction_for_periodic_images_eV": 0.14}, {"charge": "0", "net_spin_moment_mu_B": 1, "atoms": [{"atom": "H276", "bonds_angstrom": {"Ga143": 1.602, "Ga140": 1.95}, "bond_angles_degrees": [140.9], "iao_charge": -0.11}, {"atom": "H277", "bonds_angstrom": {"O158": 1.014}, "iao_charge": 0.38}, {"atom": "Ga140", "bonds_angstrom": {"O155": 1.921, "H276": 1.95, "N126": 1.958, "N127": 1.969}, "bond_angles_degrees": [83.6, 98.0, 101.5, 107.9, 112.6, 147.1], "iao_charge": 0.66, "iao_charge_in_the_clean_stack": 0.93}, {"atom": "Ga137", "bonds_angstrom": {"O152": 1.924, "N123": 1.979, "N121": 1.998, "Ga107": 2.623}, "bond_angles_degrees": [95.9, 100.3, 100.3, 102.6, 107.9, 146.2], "iao_charge": 0.62, "iao_charge_in_the_clean_stack": 0.92}, {"atom": "Ga107", "bonds_angstrom": {"N92": 1.975, "N98": 1.996, "N95": 2.002, "Ga137": 2.623}, "bond_angles_degrees": [79.9, 103.2, 106.5, 108.0, 125.6, 126.7], "iao_charge": 0.53, "iao_charge_in_the_clean_stack": 0.85}, {"atom": "Ga143", "bonds_angstrom": {"H276": 1.602, "N129": 1.931, "N125": 1.964, "O158": 2.219}, "bond_angles_degrees": [82.1, 88.9, 107.3, 112.4, 123.8, 131.9], "iao_charge": 0.7, "iao_charge_in_the_clean_stack": 0.95}], "distances_across_the_defect_angstrom": {"Ga137–Ga107": 2.62, "Ga140–Ga137": 3.0, "Ga140–Ga107": 3.11, "Ga137–Ga143": 3.24, "Ga140–Ga143": 3.35, "Ga107–Ga143": 3.38}, "new_bonds_angstrom": {"Ga107–Ga137": 2.62, "Ga140–H276": 1.95, "Ga143–H276": 1.6, "O158–H277": 1.01}, "largest_move_of_a_host_atom_angstrom": {"within 5 Å": 0.76, "beyond": 0.14}, "hirshfeld_spins": {"Ga140": 0.25, "Ga143": 0.13, "Ga137": 0.08, "N125": 0.06}, "hyperfine_couplings_MHz": [{"atom": "Ga140", "isotope": "Ga-69", "isotropic": 2313.5, "principal_values": [2251.0, 2253.0, 2436.4]}, {"atom": "Ga143", "isotope": "Ga-69", "isotropic": 1341.5, "principal_values": [1314.1, 1323.8, 1386.5]}, {"atom": "Ga107", "isotope": "Ga-69", "isotropic": 154.1, "principal_values": [139.1, 144.9, 178.3]}, {"atom": "O155", "isotope": "O-17", "isotropic": -57.6, "principal_values": [-73.5, -49.9, -49.4]}], "localised_orbitals": [{"eV": 0.7, "spin": "up", "filling": 1.0, "share_on_the_near_atoms": 0.57, "largest_shares": {"Ga107": 0.17, "Ga137": 0.15, "H276": 0.11, "N92": 0.08}}, {"eV": 0.86, "spin": "down", "filling": 1.0, "share_on_the_near_atoms": 0.57, "largest_shares": {"Ga107": 0.19, "Ga137": 0.17, "H276": 0.1, "N92": 0.08}}, {"eV": 2.68, "spin": "up", "filling": 1.0, "share_on_the_near_atoms": 0.67, "largest_shares": {"Ga140": 0.2, "H276": 0.11, "Ga143": 0.1, "Ga137": 0.07}}, {"eV": 3.81, "spin": "down", "filling": 0.0, "share_on_the_near_atoms": 0.5, "largest_shares": {"Ga140": 0.14, "Ga143": 0.09, "H276": 0.07, "N125": 0.05}}, {"eV": 4.54, "spin": "up", "filling": 0.0, "share_on_the_near_atoms": 0.49, "largest_shares": {"Ga107": 0.11, "Ga137": 0.11, "H276": 0.05, "Ga140": 0.05}}, {"eV": 4.68, "spin": "down", "filling": 0.0, "share_on_the_near_atoms": 0.45, "largest_shares": {"Ga107": 0.11, "Ga137": 0.11, "H276": 0.05, "O152": 0.04}}], "included_correction_for_periodic_images_eV": -0.01}, {"charge": "−1", "net_spin_moment_mu_B": 0, "atoms": [{"atom": "H276", "bonds_angstrom": {"Ga143": 1.557}, "iao_charge": -0.13}, {"atom": "H277", "bonds_angstrom": {"O158": 0.982}, "iao_charge": 0.38}, {"atom": "Ga140", "bonds_angstrom": {"O155": 1.927, "N127": 1.963, "N126": 2.055, "Ga137": 2.643}, "bond_angles_degrees": [98.6, 100.9, 101.9, 102.4, 104.3, 142.9], "iao_charge": 0.6, "iao_charge_in_the_clean_stack": 0.93}, {"atom": "Ga137", "bonds_angstrom": {"O152": 1.901, "N123": 1.968, "N121": 2.095, "Ga140": 2.643}, "bond_angles_degrees": [95.0, 97.5, 100.4, 102.6, 110.1, 148.7], "iao_charge": 0.63, "iao_charge_in_the_clean_stack": 0.92}, {"atom": "Ga107", "bonds_angstrom": {"N98": 1.997, "N92": 2.013, "N95": 2.025, "Ga143": 2.604}, "bond_angles_degrees": [79.9, 99.5, 108.1, 108.5, 126.6, 128.7], "iao_charge": 0.48, "iao_charge_in_the_clean_stack": 0.85}, {"atom": "Ga143", "bonds_angstrom": {"H276": 1.557, "N129": 1.985, "N125": 1.987, "Ga107": 2.604}, "bond_angles_degrees": [101.6, 102.0, 108.4, 111.5, 114.2, 118.5], "iao_charge": 0.42, "iao_charge_in_the_clean_stack": 0.95}, {"atom": "O158", "bonds_angstrom": {"H277": 0.982, "Si258": 1.59}, "bond_angles_degrees": [118.1], "iao_charge": -0.83, "iao_charge_in_the_clean_stack": -0.85}], "distances_across_the_defect_angstrom": {"Ga107–Ga143": 2.6, "Ga140–Ga137": 2.64, "Ga137–Ga143": 3.01, "Ga137–Ga107": 3.03, "Ga140–Ga107": 3.12, "Ga140–Ga143": 3.15}, "new_bonds_angstrom": {"Ga107–Ga143": 2.6, "Ga137–Ga140": 2.64, "Ga143–H276": 1.56, "O158–H277": 0.98}, "broken_bonds_angstrom": {"Ga143–O158": 3.26}, "largest_move_of_a_host_atom_angstrom": {"within 5 Å": 1.12, "beyond": 0.22}, "localised_orbitals": [{"eV": 0.74, "spin": "both", "filling": 1.0, "share_on_the_near_atoms": 0.66, "largest_shares": {"H276": 0.2, "Ga107": 0.11, "Ga137": 0.09, "Ga140": 0.08}}, {"eV": 2.46, "spin": "both", "filling": 1.0, "share_on_the_near_atoms": 0.66, "largest_shares": {"Ga107": 0.14, "Ga140": 0.14, "Ga143": 0.13, "Ga137": 0.11}}, {"eV": 4.78, "spin": "both", "filling": 0.0, "share_on_the_near_atoms": 0.48, "largest_shares": {"Ga137": 0.12, "Ga140": 0.09, "N121": 0.05, "N126": 0.05}}], "included_correction_for_periodic_images_eV": 0.09}], "hydrogen's_vibrations_in_r²SCAN": {"charge": "+3", "stretches_with_only_that_bond's_atoms_moving_per_cm": [{"bond": "O162–H276", "length_angstrom": 0.993, "with_H": {"harmonic": 3245, "anharmonic_fundamental": 2938}, "with_D": {"harmonic": 2363, "anharmonic_fundamental": 2202}}], "harmonic_modes_of_its_H_with_all_other_atoms_held_per_cm": [592, 747, 879, 1153, 3154, 3178], "their_zero_point_energy_eV": {"H": 0.602, "D": 0.426}}, "higher_forms_with_the_passivant": {"charge +5": {"r²SCAN": [{"eV_higher": 0.18, "net_spin_moment_mu_B": 0, "new_bonds_angstrom": {"Ga107–O152": 2.26, "Ga137–O217": 2.07, "Ga140–O152": 1.98, "Ga143–O152": 2.0, "O158–Al189": 1.96, "O162–H277": 0.99, "Al174–O251": 2.26, "Al176–O226": 2.07, "O182–Si258": 1.7, "Al195–O217": 2.02, "O198–Al246": 2.19, "O217–H276": 1.0, "O219–Al232": 1.95, "O266–Al271": 1.96}, "broken_bonds_angstrom": {"O152–Al189": 3.08, "O152–Al195": 4.52, "O154–Al235": 2.59, "Al178–O219": 2.94, "O183–Al234": 2.67, "Al184–O251": 2.67, "O217–Si258": 3.33, "O240–Al271": 3.32}}, {"eV_higher": 1.94, "net_spin_moment_mu_B": 0, "new_bonds_angstrom": {"Ga137–O217": 1.91, "Ga140–O152": 2.04, "Ga143–O152": 2.12, "O152–H276": 0.99, "O158–H277": 1.03, "Al174–O251": 2.23, "Al176–O226": 2.05, "O182–Si258": 1.69, "Al195–O217": 1.87, "O198–Al246": 2.15, "O219–Al232": 1.93, "O266–Al271": 1.96}, "broken_bonds_angstrom": {"O152–Al189": 3.09, "O152–Al195": 4.07, "O154–Al235": 2.6, "Al178–O219": 3.0, "O183–Al234": 2.67, "Al184–O251": 2.68, "O217–Si258": 3.24, "O240–Al271": 3.29}}]}, "charge +4": {"r²SCAN": [{"eV_higher": 0.14, "net_spin_moment_mu_B": 1, "new_bonds_angstrom": {"Ga107–O152": 2.11, "N129–H277": 1.02, "Ga137–O217": 1.87, "Ga140–O152": 1.97, "Ga143–O152": 2.11, "Ga143–H277": 1.9, "O158–Al189": 1.86, "O162–H276": 0.99, "Al174–O251": 2.27, "Al176–O226": 2.13, "O182–Si258": 1.71, "Al195–O217": 1.82, "O219–Al232": 1.96, "O266–Al271": 1.97}, "broken_bonds_angstrom": {"N129–Ga143": 2.91, "O152–Al189": 3.21, "O152–Al195": 4.34, "Al178–O219": 3.02, "O183–Al234": 2.68, "Al184–O251": 2.66, "O217–Si258": 3.19, "O240–Al271": 3.12}}]}, "charge +3": {"r²SCAN": [{"eV_higher": 0.09, "net_spin_moment_mu_B": 0, "new_bonds_angstrom": {"Ga137–H276": 1.82, "Ga140–H276": 1.91, "Ga143–O154": 2.25, "O155–H277": 0.99, "Al192–O249": 1.99, "Al192–O270": 2.07}, "broken_bonds_angstrom": {"O154–Al235": 2.69, "O155–Al192": 3.64}}, {"eV_higher": 0.23, "net_spin_moment_mu_B": 0, "new_bonds_angstrom": {"Ga137–H276": 1.77, "O162–H277": 1.04, "Al192–O249": 1.99, "Al192–O270": 2.07}, "broken_bonds_angstrom": {"O154–Al235": 2.68, "O155–Al192": 3.81}}, {"eV_higher": 0.47, "net_spin_moment_mu_B": 0, "new_bonds_angstrom": {"Ga137–H277": 1.84, "Ga140–H277": 1.81, "O152–H276": 1.02, "Al189–O197": 1.94, "Al189–O214": 2.04, "Al189–O248": 2.09}, "broken_bonds_angstrom": {"O152–Al189": 3.67, "O154–Al235": 2.71, "O156–Al189": 3.42}}, {"eV_higher": 0.67, "net_spin_moment_mu_B": 0, "new_bonds_angstrom": {"Ga107–O155": 2.0, "Ga137–O155": 1.96, "Ga140–Al189": 2.7, "Ga143–O154": 2.07, "O155–H277": 0.98, "O158–H276": 1.33, "O162–H276": 1.07, "Al192–O249": 1.98, "Al192–O270": 2.1}, "broken_bonds_angstrom": {"Ga140–O155": 2.41, "O154–Al235": 2.73, "O155–Al189": 3.58, "O155–Al192": 6.39}}, {"eV_higher": 0.85, "net_spin_moment_mu_B": 0, "new_bonds_angstrom": {"Ga140–H276": 1.72, "Ga143–O154": 2.2, "O155–H277": 1.04}, "broken_bonds_angstrom": {"O154–Al235": 2.72}}, {"eV_higher": 1.21, "net_spin_moment_mu_B": 0, "new_bonds_angstrom": {"Ga107–O155": 1.99, "N125–H277": 1.02, "N126–H276": 1.02, "Ga137–O155": 1.93, "Ga140–Al189": 2.57, "Ga143–O155": 1.98, "Al192–O249": 1.97, "Al192–O270": 2.04}, "broken_bonds_angstrom": {"Ga110–N125": 3.07, "N126–Ga140": 2.91, "Ga140–O155": 2.71, "O155–Al189": 3.67, "O155–Al192": 6.28, "Al184–O251": 2.56}}, {"eV_higher": 1.4, "net_spin_moment_mu_B": 0, "new_bonds_angstrom": {"Ga107–O155": 2.06, "N126–H277": 1.02, "Ga137–O155": 1.91, "Ga140–Al189": 2.56, "Ga143–O155": 2.03, "O152–H276": 0.99, "Al192–O249": 1.97, "Al192–O270": 2.09}, "broken_bonds_angstrom": {"O155–Al189": 3.55, "O155–Al192": 6.22, "Al184–O251": 2.58}}, {"eV_higher": 1.71, "net_spin_moment_mu_B": 0, "new_bonds_angstrom": {"Ga137–H277": 1.74, "O152–H276": 0.99, "Al206–O249": 2.16}}, {"eV_higher": 1.96, "net_spin_moment_mu_B": 0, "new_bonds_angstrom": {"N125–H276": 1.03, "Ga140–H277": 1.81, "Ga143–H277": 1.92}, "broken_bonds_angstrom": {"Ga110–N125": 3.25}}, {"eV_higher": 2.27, "net_spin_moment_mu_B": 0, "new_bonds_angstrom": {"Ga107–O155": 2.05, "Ga137–O155": 1.91, "Ga140–Al189": 2.62, "Ga143–O154": 2.15, "O152–H277": 0.98, "O155–H276": 0.98, "Al192–O249": 1.98, "Al192–O270": 2.1}, "broken_bonds_angstrom": {"Ga140–O155": 2.44, "O154–Al235": 2.7, "O155–Al189": 3.63, "O155–Al192": 6.4, "Al184–O251": 2.5}}, {"eV_higher": 2.3, "net_spin_moment_mu_B": 0, "new_bonds_angstrom": {"N62–Ga107": 2.28, "N92–H276": 1.03, "Ga137–H277": 1.93, "Ga140–H277": 1.75, "Ga143–O154": 2.15, "Al206–O249": 2.13, "Al231–O256": 2.16}, "broken_bonds_angstrom": {"Ga77–N92": 2.77, "O154–Al235": 2.81, "O219–Al222": 2.6}}]}, "charge +2": {"HSE06": [{"eV_higher": 0.04, "net_spin_moment_mu_B": 1, "new_bonds_angstrom": {"Ga107–H276": 1.65, "Ga137–O155": 2.03, "Ga140–H276": 1.83, "O158–H277": 1.03, "Al192–O249": 1.99, "Al192–O270": 2.07}, "broken_bonds_angstrom": {"O155–Al192": 4.72}}], "r²SCAN": [{"eV_higher": 0.07, "net_spin_moment_mu_B": 1, "new_bonds_angstrom": {"Ga107–H276": 1.85, "Ga137–H276": 1.78, "O158–H277": 1.07, "O162–H277": 1.34}}, {"eV_higher": 0.12, "net_spin_moment_mu_B": 1, "new_bonds_angstrom": {"Ga107–H276": 1.64, "Ga137–O155": 2.04, "Ga140–H276": 1.82, "O158–H277": 1.04, "Al192–O249": 2.0, "Al192–O270": 2.07}, "broken_bonds_angstrom": {"O155–Al192": 4.7}}, {"eV_higher": 0.25, "net_spin_moment_mu_B": 1, "new_bonds_angstrom": {"Ga107–H276": 1.77, "Ga140–H276": 1.73, "O155–H277": 0.99, "Al192–O249": 1.99, "Al192–O270": 2.08}, "broken_bonds_angstrom": {"O155–Al192": 3.74}}, {"eV_higher": 0.33, "net_spin_moment_mu_B": 1, "new_bonds_angstrom": {"Ga140–H277": 1.72, "Ga143–H277": 1.86, "O152–H276": 1.01, "Al189–O197": 1.96, "Al189–O214": 2.04, "Al189–O248": 2.11}, "broken_bonds_angstrom": {"O152–Al189": 3.72, "O154–Al235": 2.54, "O156–Al189": 3.41}}, {"eV_higher": 0.46, "net_spin_moment_mu_B": 1, "new_bonds_angstrom": {"Ga107–H277": 1.79, "Ga137–H277": 1.72, "O152–H276": 1.02, "Al189–O197": 1.97, "Al189–O214": 2.04, "Al189–O248": 2.1}, "broken_bonds_angstrom": {"O152–Al189": 3.71, "O154–Al235": 2.54, "O156–Al189": 3.42}}, {"eV_higher": 0.76, "net_spin_moment_mu_B": 1, "new_bonds_angstrom": {"Ga107–H276": 1.8, "Ga137–H276": 1.73, "O155–H277": 1.0}}, {"eV_higher": 0.89, "net_spin_moment_mu_B": 1, "new_bonds_angstrom": {"Ga107–O152": 1.94, "N129–H277": 1.04, "Ga137–O217": 1.88, "Ga140–O152": 1.89, "O158–Al189": 1.78, "O162–H276": 1.0, "Al174–O251": 2.22, "Al176–O226": 2.05, "O182–Si258": 1.73, "Al195–O217": 1.83, "O219–Al232": 1.97, "O266–Al271": 1.98}, "broken_bonds_angstrom": {"N129–Ga143": 3.04, "Ga143–O158": 2.81, "O152–Al189": 3.43, "O152–Al195": 4.32, "Al178–O219": 3.03, "O183–Al234": 2.7, "Al184–O251": 2.67, "O217–Si258": 3.33, "O240–Al271": 3.06}}, {"eV_higher": 1.43, "net_spin_moment_mu_B": 1, "new_bonds_angstrom": {"Ga137–H277": 1.9, "Ga143–H277": 1.72, "O152–H276": 0.99}}]}, "charge +1": {"r²SCAN": [{"eV_higher": 0.27, "net_spin_moment_mu_B": 0, "new_bonds_angstrom": {"Ga107–H276": 1.71, "Ga137–H276": 1.69, "Ga140–Ga143": 2.7, "O158–H277": 1.04}}, {"eV_higher": 0.35, "net_spin_moment_mu_B": 0, "new_bonds_angstrom": {"Ga107–Ga140": 2.66, "Ga137–H276": 1.91, "Ga143–H276": 1.59, "O155–H277": 0.99, "Al192–O249": 1.99, "Al192–O270": 2.13}, "broken_bonds_angstrom": {"O155–Al192": 3.68}}, {"eV_higher": 0.69, "net_spin_moment_mu_B": 0, "new_bonds_angstrom": {"Ga107–H277": 1.73, "Ga137–H276": 1.95, "Ga140–H277": 1.74, "Ga143–H276": 1.66}}, {"eV_higher": 0.81, "net_spin_moment_mu_B": 0, "new_bonds_angstrom": {"Ga107–Ga137": 2.68, "N125–H277": 1.02, "Ga140–Ga143": 2.47, "Ga143–O162": 2.09, "O155–H276": 0.99}, "broken_bonds_angstrom": {"N125–Ga143": 3.51, "Ga140–O155": 2.34}}, {"eV_higher": 0.87, "net_spin_moment_mu_B": 0, "new_bonds_angstrom": {"Ga107–Ga143": 2.68, "Ga137–H276": 1.75, "Ga140–H276": 1.64, "O158–H277": 1.03}, "broken_bonds_angstrom": {"Ga143–O158": 2.35}}, {"eV_higher": 0.94, "net_spin_moment_mu_B": 0, "new_bonds_angstrom": {"Ga107–H277": 1.7, "Ga137–H277": 1.68, "Ga140–Ga143": 2.69, "O152–H276": 1.01, "Al189–O197": 1.98, "Al189–O214": 2.05, "Al189–O248": 2.12}, "broken_bonds_angstrom": {"O152–Al189": 3.71, "O156–Al189": 3.4}}, {"eV_higher": 0.99, "net_spin_moment_mu_B": 0, "new_bonds_angstrom": {"Ga107–H276": 1.72, "Ga137–H276": 1.69, "Ga140–Ga143": 2.71, "O155–H277": 0.99}}, {"eV_higher": 1.2, "net_spin_moment_mu_B": 0, "new_bonds_angstrom": {"Ga107–Ga137": 2.52, "Ga140–Ga143": 2.74, "O152–H277": 0.98, "O158–H276": 1.04}, "broken_bonds_angstrom": {"Ga137–O152": 2.34}}, {"eV_higher": 1.27, "net_spin_moment_mu_B": 0, "new_bonds_angstrom": {"Ga107–Ga137": 2.77, "Ga143–H277": 1.6, "O152–H276": 0.98}}, {"eV_higher": 2.02, "net_spin_moment_mu_B": 0, "new_bonds_angstrom": {"Ga107–Ga137": 2.51, "Ga140–Ga143": 2.77, "O152–H276": 0.98, "O155–H277": 0.99}, "broken_bonds_angstrom": {"Ga137–O152": 2.4}}]}, "charge 0": {"HSE06": [{"eV_higher": 0.04, "net_spin_moment_mu_B": 1, "new_bonds_angstrom": {"Ga137–Ga140": 2.84, "Ga143–H276": 1.53, "O158–H277": 0.98}, "broken_bonds_angstrom": {"Ga143–O158": 2.97}}], "r²SCAN": [{"eV_higher": 0.38, "net_spin_moment_mu_B": 1, "new_bonds_angstrom": {"Ga107–H276": 1.67, "Ga137–H276": 1.72, "Ga140–H277": 1.83, "Ga143–H277": 1.65}}, {"eV_higher": 0.46, "net_spin_moment_mu_B": 1, "new_bonds_angstrom": {"Ga107–H276": 1.73, "Ga137–H276": 1.63, "Ga140–Ga143": 2.67, "O158–H277": 1.02}}, {"eV_higher": 0.59, "net_spin_moment_mu_B": 1, "new_bonds_angstrom": {"Ga107–H277": 1.69, "Ga140–H277": 1.67, "Ga143–H276": 1.58}}, {"eV_higher": 1.02, "net_spin_moment_mu_B": 1, "new_bonds_angstrom": {"Ga107–Ga137": 2.56, "Ga137–Ga140": 2.73, "Ga137–H277": 1.91, "Ga143–H277": 1.6, "O152–H276": 0.98}, "broken_bonds_angstrom": {"Ga137–O152": 2.34}}]}, "charge −1": {"HSE06": [{"eV_higher": 0.32, "net_spin_moment_mu_B": 0, "new_bonds_angstrom": {"Ga107–Ga137": 2.61, "Ga140–H277": 1.55, "Ga143–H276": 1.57}}], "r²SCAN": [{"eV_higher": 0.07, "net_spin_moment_mu_B": 0, "new_bonds_angstrom": {"Ga107–Ga137": 2.59, "Ga137–H277": 1.8, "Ga140–H277": 1.61, "Ga143–H276": 1.55}}, {"eV_higher": 0.17, "net_spin_moment_mu_B": 0, "new_bonds_angstrom": {"Ga107–Ga140": 2.6, "Ga137–H276": 1.57, "Ga143–H277": 1.57}}, {"eV_higher": 0.82, "net_spin_moment_mu_B": 0, "new_bonds_angstrom": {"Ga107–Ga137": 2.39, "N123–H277": 1.02, "Ga137–Ga140": 2.4, "Ga137–Ga143": 2.3, "O152–H276": 0.97}, "broken_bonds_angstrom": {"N121–Ga137": 2.49, "N123–Ga137": 3.1, "Ga137–O152": 2.75}}, {"eV_higher": 1.01, "net_spin_moment_mu_B": 0, "new_bonds_angstrom": {"Ga107–Ga137": 2.48, "N121–H276": 1.02, "Ga137–Ga140": 2.3, "Ga137–Ga143": 2.32, "O155–H277": 0.99}, "broken_bonds_angstrom": {"N121–Ga137": 2.97, "N123–Ga137": 2.94}}]}}, "charges_tried_and_not_held_with_the_passivant": {"HSE06": {"−2": "an electron lay in the stack's own empty states, wholly or in part"}, "r²SCAN": {"−2": "an electron lay in the stack's own empty states, wholly or in part", "−3": "an electron lay in the stack's own empty states, wholly or in part", "−4": "an electron lay in the stack's own empty states, wholly or in part"}}, "run_times": ["r²SCAN relaxation in our DFT code, 165 runs (274 to 276 atoms): 99 to 2,334 s each on 16 vCPUs (AMD EPYC, AMD EPYC 9755, AMD EPYC 9R45, Intel Xeon, Intel Xeon 6975P-C, Intel Xeon Platinum 8259CL, Intel Xeon Platinum 8488C).", "search of the defect's forms with the learned potential PET-MAD, 6 runs (274 to 276 atoms): 190 to 590 s each on 16 vCPUs (AMD EPYC, Intel Xeon).", "r²SCAN single point with a search for lower states in our DFT code, 22 runs (274 to 276 atoms): 134 to 938 s each on 16 vCPUs (AMD EPYC, AMD EPYC 9755, Intel Xeon).", "r²SCAN rough single points on the proposed forms in our DFT code, 23 runs (274 to 276 atoms): 65 to 540 s each on 16 vCPUs (AMD EPYC, AMD EPYC 9755, Intel Xeon).", "relaxations with a learned potential, and not DFT, 30 runs (274 to 276 atoms): 9 to 20 s each on one shared H100.", "HSE06 relaxation in our DFT code, 6 runs (275 to 276 atoms): 321 to 426 s each on 16 vCPUs (AMD EPYC).", "HSE06 single point with a search for lower states in our DFT code (275 atoms): 43 s on one H200.", "HSE06 relaxation in our DFT code, 21 runs (274 to 276 atoms): 18 to 59 s each on one H100.", "HSE06 single point with a search for lower states in our DFT code, 10 runs (274 to 276 atoms): 679 to 2,509 s each on 32 vCPUs (AMD EPYC, Intel Xeon).", "r²SCAN relaxation in our DFT code, 21 runs (274 to 276 atoms): 12 to 23 s each on one H100.", "r²SCAN single point with a search for lower states in our DFT code, 4 runs (274 to 276 atoms): 13 to 15 s each on one H100.", "HSE06 relaxation in our DFT code, 2 runs (276 atoms): 462 to 739 s each on 32 vCPUs (AMD EPYC, Intel Xeon).", "HSE06 single point with a search for lower states in our DFT code, 8 runs (276 atoms): 38 to 55 s each on one H100.", "HISS single point with a search for lower states in our DFT code, 7 runs (274 atoms): 843 to 1,875 s each on 32 vCPUs (AMD EPYC, AMD EPYC 9755, Intel Xeon).", "HISS single point with a search for lower states in our DFT code, 8 runs (275 to 276 atoms): 54 to 75 s each on one H100.", "TASK single point with a search for lower states in our DFT code, 8 runs (274 to 275 atoms): 131 to 837 s each on 16 vCPUs (AMD EPYC, Intel Xeon).", "TASK single point with a search for lower states in our DFT code, 7 runs (276 atoms): 13 to 19 s each on one H100.", "r²SCAN displacements of hydrogen in our DFT code (276 atoms): 867 s on 16 vCPUs (Intel Xeon)."]}